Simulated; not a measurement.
{"formula": "CrFeIr6", "space_group": "P4/mmm", "property": "relaxed structure and formation energy", "method": {"name": "r²SCAN", "program": "dft", "known_error": "On magnetic metals in our tests, it missed measured formation enthalpies by 0.08 eV per atom and volumes by 2% on average. Its competing phases and elements may have used any of our builds. Put on one zero, their energies agreed within 0.13 meV per atom in nine of ten, but about one magnetic run in fifty ended in another state."}, "notes": ["A learned potential took the relaxation's first steps, and DFT finished it. No distortion of lower symmetry was looked for, except any that an order of spins or orbitals brings, so the crystal may be unstable against one.", "The values with spin–orbit coupling rest on a further run, with no atom moved and the spins started along c. All the others leave it out.", "The hull is built from a list of measured and predicted phases of these elements, in the same method. Most of those were relaxed by a learned potential and then loosely by DFT, which in a few left the potential's cell as it was.", "In our tests the cohesive energies of 22 transition metals missed by 0.4 eV per atom on average, and a compound carries its elements' errors in proportion.", "The states at the Fermi level are averaged over about 0.1 eV.", "A label such as Ir1 counts that element's sites, in the structure's order.", "The formation energy is relative to antiferromagnetic bcc Cr, ferromagnetic bcc Fe and fcc Ir.", "Our list of phases has no other structure of this formula, so none was compared.", "r²SCAN puts the magnetic metals Cr, Fe and Co too low in energy beside many of their compounds, so one that has been made can seem unstable, most of all where that element is among its competing phases. In our tests, the formation energies of CoSb, Co₂P, Zr₂Co, HfCo₂, FeGe, FeSi and Cr₃Si lay about 0.1 to 0.2 eV per atom above measured ones, but those of Pt's alloys with Cr or Fe (CrPt₃, FePt, FePt₃ and Fe₃Pt) lay about as far below.", "r²SCAN can give a metal moments that are too large, or that the real one lacks, and can choose the wrong order."], "caution": "Some of these results are doubtful; see the notes after them.", "structure": {"cell": {"a": 3.807, "c": 7.617}, "sites": [["Cr", "1a", 0, 0, 0], ["Fe", "1b", 0, 0, 0.5], ["Ir", "1c", 0.5, 0.5, 0], ["Ir", "1d", 0.5, 0.5, 0.5], ["Ir", "4i", 0, 0.5, 0.2479]], "relaxed_in": "r²SCAN", "before_relaxation": {"source": "a calculated one from the Alexandria database", "space_group": "P4/mmm", "cell": {"a": 3.82, "c": 7.651}, "sites": [["Cr", "1a", 0, 0, 0], ["Fe", "1b", 0, 0, 0.5], ["Ir", "1c", 0.5, 0.5, 0], ["Ir", "1d", 0.5, 0.5, 0.5], ["Ir", "4i", 0, 0.5, 0.247]]}}, "values": {"formation_energy_eV_per_atom": -0.159, "energy_above_hull_meV_per_atom": 23, "cohesive_energy_eV_per_atom": 6.52, "band_gap_eV": 0.0, "states_at_fermi_level_per_eV_per_atom": 0.79, "unenhanced_sommerfeld_coefficient_mJ_per_K2_per_mol_of_atoms": 1.87, "density_g_per_cm3": 18.97, "volume_Å3_per_atom": 13.8, "magnetic_order": "ferrimagnetic", "kind_of_order_is_decided_in_this_method": false, "net_moment_μB_per_formula_unit": 2.26, "formation_energy_with_spin_orbit_eV_per_atom": -0.162, "band_gap_with_spin_orbit_eV": 0.0, "states_at_fermi_level_with_spin_orbit_per_eV_per_atom": 0.82, "dimensions_of_bonding": 3, "is_polar": false, "nearest_neighbours_Å": {"Cr–Ir": 2.68, "Ir–Ir": 2.68, "Fe–Ir": 2.69}, "neighbours": {"Cr": "12 Ir (8 at 2.68 and 4 at 2.69 Å) [cuboctahedron]", "Fe": "12 Ir (4 at 2.69 and 8 at 2.70 Å) [cuboctahedron]", "Ir1": "8 Ir at 2.68 Å and 4 Cr at 2.69 Å [cuboctahedron]", "Ir2": "4 Fe at 2.69 Å and 8 Ir at 2.70 Å [cuboctahedron]", "Ir3": "2 Cr at 2.68 Å, 8 Ir (2 at 2.68, 4 at 2.69 and 2 at 2.70 Å) and 2 Fe at 2.70 Å [cuboctahedron]"}, "shortest_distances_of_other_pairs_Å": {"Cr–Cr": 3.81, "Fe–Fe": 3.81, "Cr–Fe": 3.81}, "lowest_mixture_of_other_formulas": [{"formula": "CrIr7", "space_group": "Fm-3m", "share_of_atoms": 0.5, "formation_energy_eV_per_atom": -0.14, "structure_is_from": "Alexandria"}, {"formula": "CrIr3", "space_group": "Pm-3m", "share_of_atoms": 0.25, "formation_energy_eV_per_atom": -0.249, "structure_is_from": "the Materials Project"}, {"formula": "FeIr", "space_group": "Pm-3m", "share_of_atoms": 0.25, "formation_energy_eV_per_atom": -0.2, "structure_is_by_analogy": true}], "energy_above_that_mixture_meV_per_atom": 23}, "notes_on_the_results": {"notes": ["The magnetic order is undecided, since the lowest states are too close to rank with confidence."]}, "run_times": {"relaxation_and_ground_state": ["The learned potential PET-OMat, first guess at the structure, which DFT may not use (8 atoms): 11 s on 4 vCPUs (Intel Xeon).", "r²SCAN single point, 14 runs: from 9 s (8 atoms, 72 k-points, spin-polarised) to 40 s (16 atoms, 200 k-points, spin-polarised, light settings) on 4 vCPUs (AMD EPYC), summing to 5.4 min.", "r²SCAN single point, 10 runs (spin-polarised): from 12 s (16 atoms, 192 k-points, light settings) to 39 s (16 atoms, 400 k-points) on 16 vCPUs (AMD EPYC), summing to 3.6 min.", "r²SCAN relaxation, 7 runs (spin-polarised): from 10 s (8 atoms, 384 k-points, 5 steps) to 30 s (16 atoms, 192 k-points, 4 steps) on 16 vCPUs (AMD EPYC), summing to 2.1 min.", "r²SCAN single point (8 atoms, 384 k-points, spin-polarised, light settings): 31 s on 4 vCPUs (AMD EPYC).", "r²SCAN single point with band energies (8 atoms, 800 k-points, bands at 175 k-points, spin-polarised): 16 s on 16 vCPUs (AMD EPYC).", "r²SCAN single point with density of states (8 atoms, 216 k-points, 1,728-point k-mesh for the density of states, spin-polarised): 14 s on 16 vCPUs (AMD EPYC).", "r²SCAN+SOC single point with density of states (8 atoms, 216 k-points, 1,728-point k-mesh for the density of states): 25 s on 16 vCPUs (AMD EPYC).", "Together these used 2.2 vCPU-hours."]}}